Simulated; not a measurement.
{"formula": "BaV(AsO4)2", "space_group": "C2/m", "property": "refractive index and optical absorption", "method": {"name": "r²SCAN+U by independent particles, moved to HSE06's gap, without excitons, local fields, phonons or spin–orbit coupling", "program": "dft", "known_error": "We have no test on magnets, and in our tests on 54 other crystals with direct gaps over 1.2 eV, it missed the refractive index measured below the gap by 3% on average."}, "notes": ["The onsets share the error of HSE06's gap. In our tests on seven magnetic oxides of Ti or V, HSE06's gap was 0.9 to 2.2 eV wider than the measured one.", "The remaining notes are on the crystal's structure and ground state.", "r²SCAN+U can choose the wrong magnetic order, or give one to a crystal that really has none.", "A U can give moments to a compound with one d electron that really has none, as it does the metal SrVO₃, and VO₂, whose ions really pair."], "caution": "Some of these results are doubtful; see the notes after them.", "structure": {"cell": {"a": 8.203, "b": 5.435, "c": 7.796, "beta": 95.17}, "sites": [["Ba", "2a", 0, 0, 0], ["V", "2c", 0, 0, 0.5], ["As", "4i", 0.3732, 0, 0.7], ["O", "4i", 0.2274, 0, 0.5316], ["O", "4i", 0.3124, 0, 0.8973], ["O", "8j", 0.0087, 0.2455, 0.3178]], "relaxed_in": "r²SCAN+U (U = 1 eV on V)", "starting_structure": "a calculated one from the Alexandria database"}, "values": {"refractive_index_at_long_wavelengths": 1.87, "electronic_permittivity": 3.48, "refractive_index_at_589_nm": 1.91, "refractive_index_at_589_nm_by_polarisation": {"nearly perpendicular to the ac plane": 1.88, "at 14° from c": 1.89, "at 19° from a": 1.96}, "birefringence_at_long_wavelengths": 0.068, "birefringence_at_589_nm": 0.082, "abbe_number": 24, "onset_of_direct_absorption_at_1_per_μm_eV": 3.26, "onset_above_band_gap_eV": 0.21, "onset_of_direct_absorption_at_10_per_μm_eV": 4.43, "direct_absorption_at_589_nm_per_μm": 0, "efficiency_of_an_ideal_solar_cell_0.5_μm_thick_by_direct_absorption_percent": 1.1}, "ground_state": {"method": "r²SCAN+U", "program": "dft", "energy_above_hull_meV_per_atom": 0, "magnetic_order": "antiferromagnetic"}, "notes_on_the_results": {"notes": ["Every transition is moved up by 1.66 eV, which makes the least direct gap 3.15 eV, as in HSE06. The band gap in HSE06 is 3.05 eV, and without phonons nothing is absorbed between the two.", "The transition across r²SCAN+U's least direct gap is forbidden or nearly so: its Kane energy 2|p|²/m is under 0.01 eV. No transition at that point up to 3.0 eV higher has a mean Kane energy of 1 eV.", "Some polarisation reaches 1 per μm at 3.23 eV, and at 3.32 eV all of them do, a spread of 0.08 eV. The first polarisation lies at 24° from a and the last at 37° from b, 75° apart.", "Up to 10 eV, the mean ε₂, smoothed by 0.1 eV, has peaks of 0.25 at 3.3 eV, 2.3 at 5.1 eV and 3.2 at 8.0 eV.", "Sunlight (AM1.5G) offers 1.6 mA/cm² above the band gap of 3.05 eV, of which a film 500 nm thick on a mirror, with no reflection at its front, absorbs 0.4 by direct transitions. With only the radiative loss of a perfect absorber with that gap, a film's efficiency would be 1.1%. That is as uncertain as the absorption near the edge.", "The shift exceeds the gap that it corrects, so the strength of the absorption near the edge is uncertain. Where that absorption is strong, the index is uncertain too, even at long wavelengths. In a magnet one shift for all transitions is crude, and those within an ion's own shell, which colour many such crystals, are missing."]}, "run_times": {"this_property": ["HSE06 single point with band energies (24 atoms, 30 k-points, bands at 6 k-points, spin-polarised): 74 s on 16 vCPUs (AMD EPYC).", "r²SCAN+U single point with independent-particle optics (24 atoms, 120 k-points, 195 bands, k·p interpolation between the k-points, spin-polarised): 2.1 min on 16 vCPUs (AMD EPYC).", "r²SCAN+U single point with independent-particle optics (24 atoms, 120 k-points, 1 k-point for the optics, 52 empty bands, spin-polarised): 58 s on 16 vCPUs (AMD EPYC).", "Together these used 69 vCPU-minutes."]}}